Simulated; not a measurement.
{"formula": "Sc4Rh3", "space_group": "R-3m", "property": "relaxed structure and formation energy", "method": {"name": "r²SCAN", "program": "dft", "known_error": "On alloys and other crystals with few anions or none in our tests, it missed measured formation enthalpies by 0.05 eV per atom and volumes by 1.5% on average. Its competing phases and elements may have used any of our builds. Put on one zero, their energies agreed within 0.13 meV per atom in nine of ten, but about one magnetic run in fifty ended in another state."}, "notes": ["A learned potential took the relaxation's first steps, and DFT finished it. No distortion of lower symmetry was looked for, except any that an order of spins or orbitals brings, so the crystal may be unstable against one.", "The hull is built from a list of measured and predicted phases of these elements, in the same method. Most of those were relaxed by a learned potential and then loosely by DFT, which in a few left the potential's cell as it was.", "In our tests the cohesive energies of 22 transition metals missed by 0.4 eV per atom on average, and a compound carries its elements' errors in proportion.", "The states at the Fermi level are averaged over about 0.1 eV.", "A label such as Sc1 counts that element's sites, in the structure's order.", "The formation energy is relative to hcp Sc (ferromagnetic in r²SCAN, unlike the real metal; the moments lower that metal by about 40 meV per Sc atom) and fcc Rh.", "Our list of phases has no other structure of this formula, so none was compared."], "values": {"formation_energy_eV_per_atom": -0.891, "energy_above_hull_meV_per_atom": 39, "cohesive_energy_eV_per_atom": 5.52, "band_gap_eV": 0.0, "states_at_fermi_level_per_eV_per_atom": 0.6, "unenhanced_sommerfeld_coefficient_mJ_per_K2_per_mol_of_atoms": 1.42, "density_g_per_cm3": 6.23, "volume_Å3_per_atom": 18.59, "magnetic_order": "none", "dimensions_of_bonding": 3, "is_polar": false, "nearest_neighbours_Å": {"Sc–Rh": 2.73}, "neighbours": {"Sc1": "5 Rh (3 at 2.78, 1 at 2.79 and 1 at 2.80 Å) and 6 Sc (3 at 3.16 and 3 at 3.18 Å)", "Sc2": "7 Rh (3 at 2.73, 3 at 2.78 and 1 at 2.79 Å) and 6 Sc (3 at 3.18 and 3 at 3.25 Å)", "Rh1": "8 Sc (6 at 2.78 and 2 at 2.80 Å) and 6 Rh at 3.17 Å", "Rh2": "8 Sc (3 at 2.73, 3 at 2.78 and 2 at 2.79 Å) and 3 Rh at 3.17 Å"}, "lowest_mixture_of_other_formulas": [{"formula": "ScRh", "space_group": "Pm-3m", "share_of_atoms": 0.694, "formation_energy_eV_per_atom": -1.075, "structure_is_from": "the Materials Project"}, {"formula": "Sc11Rh4", "space_group": "Fm-3m", "share_of_atoms": 0.306, "formation_energy_eV_per_atom": -0.601, "structure_is_by_analogy": true}], "energy_above_that_mixture_meV_per_atom": 39}, "structure": {"cell": {"a": 4.506, "c": 22.202}, "sites": [["Sc", "6c", 0, 0, 0.1262], ["Sc", "6c", 0, 0, 0.3773], ["Rh", "3a", 0, 0, 0], ["Rh", "6c", 0, 0, 0.2517]], "relaxed_in": "r²SCAN", "before_relaxation": {"source": "a calculated one from the Alexandria database", "space_group": "R-3m", "cell": {"a": 4.527, "c": 22.297}, "sites": [["Sc", "6c", 0, 0, 0.1264], ["Sc", "6c", 0, 0, 0.3776], ["Rh", "3a", 0, 0, 0], ["Rh", "6c", 0, 0, 0.2514]]}}, "notes_on_the_results": {"notes": ["The relaxed crystal is itself among the listed phases, one from Alexandria.", "No lower state came from starting with parallel or opposed spins."]}, "run_times": {"relaxation_and_ground_state": ["The learned potential PET-MAD, first guess at the structure, which DFT may not use (7 atoms): 19 s on 4 vCPUs (Intel Xeon).", "r²SCAN single point, 11 runs: from 7 s (7 atoms, 64 k-points, spin-polarised) to 22 s (14 atoms, 128 k-points, spin-polarised, light settings) on 4 vCPUs, summing to 2.4 min.", "r²SCAN relaxation (7 atoms, 256 k-points, 6 steps): 13 s on 4 vCPUs (AMD EPYC).", "r²SCAN single point with band energies (7 atoms, 392 k-points, bands at 180 k-points): 18 s on 4 vCPUs (AMD EPYC).", "Together these used 13 vCPU-minutes."]}}